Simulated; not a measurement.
{"formula": "AgCd2GaS4", "space_group": "Pmn2_1", "property": "point defect", "of": {"defect": "Cd on Ag's site"}, "method": {"name": "HSE06 supercell at one k-point, with the atoms held where r²SCAN left them after a search in PBEsol, and corrected for its size", "program": "VASP 6.6.1, with our DFT code for the band gap and the permittivities, and pydefect 0.10.1 for the correction", "known_error": "This sort of defect wasn't checked systematically, but donors' levels deeper than 0.1 eV were 0.3 eV from measured ones on average, and anion vacancies' 0.5 eV."}, "notes": ["Charges from +1 to −1 were calculated, in a supercell of 48 atoms whose images lie 9.6 Å apart. There, at one mean-value k-point, away from Γ, VASP relaxed seven defect structures with PBEsol, and then, with r²SCAN, the best at each charge that the defect held. A relaxation stops, often at its first step in the second functional, once it is predicted to gain under 4 meV more in the first or 8 meV in the second, and that gain is counted. One that runs out of steps may have up to 50 meV left. The size correction (after Kumagai and Oba) uses a static permittivity of 8.8 to 9.2 by axis.", "A DX centre isn't ruled out, since the search has missed that deep state of charge −1 in other such donors. Only the nearest neighbours are listed, so longer bonds may be left out.", "A shallow level's depth isn't the hybrid's own, since the model takes its mass and permittivity from the study in r²SCAN.", "The remaining notes are on the crystal's structure and ground state.", "r²SCAN puts Cu's and Ag's filled d levels too high, so such a compound's gap is typically 0.6 to 1.1 eV too narrow, and can close."], "structure": {"cell": {"a": 8.178, "b": 6.926, "c": 6.631}, "sites": [["Ag", "2a", 0, 0.1596, 0], ["Cd", "4b", 0.2472, 0.3239, 0.496], ["Ga", "2a", 0, 0.8228, 0.4998], ["S", "2a", 0, 0.1338, 0.6146], ["S", "2a", 0, 0.8201, 0.1557], ["S", "4b", 0.2324, 0.6749, 0.6125]], "relaxed_in": "r²SCAN", "starting_structure": "a measured one from the Crystallography Open Database"}, "values": {"host_band_gap_eV": 2.22, "stable_charges": [1, 0], "further_charges_may_be_stable": true, "transition_levels": [{"charges": "+1/0", "above_valence_band_eV": 2.19, "below_conduction_band_eV": 0.03, "kind": "shallow donor"}]}, "ground_state": {"method": "r²SCAN", "program": "our DFT code", "energy_above_hull_meV_per_atom": 0, "magnetic_order": "none"}, "notes_on_the_results": {"notes": ["VASP then ran HSE06 on two of the defect's structures and on the perfect cell, with the atoms held. Those are the states that were stable in r²SCAN or might become so, and the hybrid hasn't tested any other charge. The valence-band top is the perfect cell's highest level, moved by r²SCAN's step from its k-point to the true top, and the gap of 2.2 eV is HSE06's by our DFT code.", "As the Fermi level rises through the gap, the defect's charge goes from +1 to 0. (+1/0) is shallow: no deeper state of its electron was found, and a hydrogen-like model with a calculated band mass of 0.18 free-electron masses binds it by roughly 0.03 eV. No negative state was found to be stable in the gap.", "Counting from the valence-band top, the study from r²SCAN's energies, in the same gap, has (+1/0) shallow, about 0.03 eV from the conduction-band bottom by a hydrogen-like model.", "At a charge of +1, it has 4 S at 2.54 to 2.57 Å, where Ag had 4 S at 2.57 Å."]}, "run_times": {"this_property": ["Our DFT code, r²SCAN single point (16 atoms, 36 k-points): 11 s on 4 vCPUs (AMD EPYC).", "Our DFT code, HSE06 single point (16 atoms, 36 k-points): 1.9 min on 16 vCPUs (AMD EPYC).", "Our DFT code, r²SCAN single point with band energies (16 atoms, 54 k-points, bands at 4 k-points): 26 s on 4 vCPUs (AMD EPYC).", "Our DFT code, r²SCAN DFPT Γ-point phonons, permittivity and Born charges with their ground state (16 atoms, 48 k-points, 180-point k-mesh for the density and further k-points of its own for the field's response): 3.2 min on 16 vCPUs (AMD EPYC).", "pydefect, finite-size charge corrections, 9 runs: 2 to 3 s each on 4 vCPUs (AMD EPYC), summing to 26 s.", "Its runs, timed or not, include those on the perfect crystal, and the semilocal search for the defect's structures."]}}